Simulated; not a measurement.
{"formula": "C15H12N4O", "space_group": "P-1", "property": "band gap", "method": {"name": "HSE06, without phonons or spin–orbit coupling, but for the values that name the coupling", "program": "dft", "known_error": ""}, "notes": ["Coordinates of k are in the reciprocal axes of the conventional cell."], "values": {"band_gap_eV": 3.21, "gap_type": "direct", "valence_top_at": "zone-boundary point k = (0.5, 0, 0)", "conduction_bottom_at": "zone-boundary point k = (0.5, 0, 0)", "least_direct_gap_eV": 3.21, "band_gap_with_spin_orbit_eV": 3.21}, "structure": {"cell": {"a": 3.764, "b": 10.496, "c": 15.216, "alpha": 76.17, "beta": 84.34, "gamma": 81.23}, "sites": [["C", "2i", 0.0435, 0.31, 0.2064], ["C", "2i", 0.092, 0.3398, 0.2889], ["C", "2i", 0.0743, 0.8163, 0.7971], ["C", "2i", 0.1128, 0.4025, 0.1258], ["C", "2i", 0.1988, 0.46, 0.2908], ["C", "2i", 0.1947, 0.906, 0.7196], ["C", "2i", 0.2225, 0.5218, 0.1279], ["C", "2i", 0.2634, 0.5517, 0.2104], ["C", "2i", 0.2627, 0.0428, 0.8178], ["C", "2i", 0.2872, 0.0246, 0.728], ["C", "2i", 0.3181, 0.2605, 0.6434], ["C", "2i", 0.3242, 0.1686, 0.9241], ["C", "2i", 0.3863, 0.6944, 0.4953], ["C", "2i", 0.3993, 0.9107, 0.426], ["C", "2i", 0.4033, 0.1243, 0.6494], ["H", "2i", 0.048, 0.2688, 0.3523], ["H", "2i", 0.0791, 0.379, 0.0619], ["H", "2i", 0.0577, 0.1524, 0.955], ["H", "2i", 0.1596, 0.2976, 0.6976], ["H", "2i", 0.2113, 0.8834, 0.6532], ["H", "2i", 0.2337, 0.4825, 0.3551], ["H", "2i", 0.2755, 0.5919, 0.0645], ["H", "2i", 0.2977, 0.6201, 0.5526], ["H", "2i", 0.3194, 0.0142, 0.4277], ["H", "2i", 0.3507, 0.6448, 0.2121], ["H", "2i", 0.3695, 0.2698, 0.9192], ["H", "2i", 0.4751, 0.9013, 0.036], ["O", "2i", 0.3581, 0.1536, 0.8315], ["N", "2i", 0.0563, 0.8428, 0.879], ["N", "2i", 0.1541, 0.9543, 0.889], ["N", "2i", 0.2941, 0.8215, 0.4983], ["N", "2i", 0.4222, 0.3509, 0.5719]], "relaxed_in": "r²SCAN+rVV10", "starting_structure": "a measured one from the Crystallography Open Database"}, "ground_state": {"method": "r²SCAN+rVV10", "program": "dft", "energy_above_hull_meV_per_atom": 270, "band_gap_eV": 2.46, "magnetic_order": "none"}, "notes_on_the_results": {"notes": ["The valence bands are as high at the zone-boundary point k = (0.5, 0, 0.5), to within 0.01 eV.", "Spin–orbit coupling doesn't change the gap in r²SCAN on this structure, and so is taken not to change HSE06's."]}, "run_times": {"this_property": ["HSE06 single point with band energies (64 atoms, 24 k-points, bands at 4 k-points): 73 s on 32 vCPUs (Intel Xeon).", "r²SCAN single point, 2 runs (64 atoms): 11 s (20 k-points) and 37 s (80 k-points) on 16 vCPUs (Intel Xeon).", "r²SCAN single point with band energies, 2 runs (64 atoms, 20 k-points): 8 s (bands at 31 k-points) and 34 s (bands at 72 k-points) on 16 vCPUs.", "r²SCAN+SOC single point with band energies (64 atoms, 20 k-points, with a search for the band edges over many further k-points): 14 s on 16 vCPUs (AMD EPYC).", "Together these used 67 vCPU-minutes.", "Of these, the runs added for a study of the band edges with spin–orbit coupling (methods run: r²SCAN, r²SCAN+SOC) used 28 vCPU-minutes.", "A calculation may also rest on runs that weren't added for it."]}}